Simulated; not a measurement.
{"formula": "K2Cd2Te2S", "space_group": "C2/m", "property": "effective masses", "method": {"name": "r²SCAN+rVV10 without spin–orbit coupling or phonons, as the bare bands' conductivity masses, averaged over each edge's carriers at 300 K", "program": "The DFT code and BoltzTraP2 26.3.1", "known_error": "In our tests against HSE06 with spin–orbit coupling, r²SCAN's mean masses were 8% off for the electrons of 12 semiconductors and 13% off for the holes of nine, which were mostly too light."}, "notes": ["A carrier's mass is the harmonic mean over directions.", "The distance to the next band is the least at one k-point, among the states within 0.1 eV of the edge.", "Spin–orbit coupling on its heavy atoms can change the masses markedly.", "The remaining notes are on the crystal's structure and ground state.", "The gap in r²SCAN+rVV10 is typically 20 to 30% too narrow, by our tests.", "With spin–orbit coupling a gap in r²SCAN+rVV10 is usually too narrow, so it needn't be nearer the real one than the gap without."], "values": {"electron_mass_mₑ": 0.26, "electron_masses_by_direction_mₑ": {"along b": 0.2, "at 7° from the normal to the bc plane": 0.24, "at 7° from c": 0.42}, "electron_density_of_states_mass_mₑ": 0.29, "effective_density_of_conduction_states_at_300_K_per_cm3": 4e+18, "conduction_bottom_at": "Γ", "distance_to_the_next_conduction_band_eV": 0.84, "hole_mass_mₑ": 0.81, "hole_masses_by_direction_mₑ": {"along b": 0.32, "at 17° from [10−1]": 2.7, "at 18° from [101]": 4.8}, "hole_density_of_states_mass_mₑ": 2.2, "effective_density_of_valence_states_at_300_K_per_cm3": 8.2e+19, "valence_top_at": "Γ", "distance_to_the_next_valence_band_eV": 0.01}, "structure": {"cell": {"a": 14.472, "b": 4.523, "c": 8.132, "beta": 121.36}, "sites": [["K", "4i", 0.4449, 0, 0.6963], ["Cd", "4i", 0.1903, 0, 0.0796], ["Te", "4i", 0.1827, 0, 0.7112], ["S", "2a", 0, 0, 0]], "relaxed_in": "r²SCAN+rVV10", "starting_structure": "a calculated one from the Alexandria database"}, "ground_state": {"method": "r²SCAN+rVV10", "program": "dft", "energy_above_hull_meV_per_atom": 4, "magnetic_order": "none"}, "run_times": {"this_property": ["r²SCAN+rVV10 single point with band energies, 3 runs (7 atoms, 45 k-points): from 9 s (bands at 1 k-point) to 26 s (bands at 52 k-points) on 4 vCPUs (Intel Xeon), summing to 58 s.", "r²SCAN+rVV10 single point with band energies, 4 runs (7 atoms, 45 k-points): from 12 s (bands at 287 k-points) to 17 s (bands at 320 k-points) on 16 vCPUs (Intel Xeon), summing to 55 s.", "BoltzTraP2, band interpolation and Boltzmann transport (7 atoms, 4 bands, 623 irreducible k-points): 27 s on 4 vCPUs (Intel Xeon).", "Together these used 20 vCPU-minutes."]}}